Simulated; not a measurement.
{"material": "amorphous SiO₂/largely crystalline HfO₂ with an oxide layer of 75% Na and 25% Sn", "family": "dipole layers between amorphous silica and largely crystalline hafnia", "design": {"dopant": "Sn", "codopant": "Na", "share": 75}, "added_cations_1e14_per_cm2": {"Na": 5.44, "Sn": 1.81}, "method": "Learned potentials made this structure. NEP89 quenched the two films, and PET-MAD relaxed them, and then, with every mass set to 25 u, melted the middle of the stack at 5000 K, held it at 3200 K for 4.5 ps, cooled it to 1400 K in 9 ps and then to 100 K, and relaxed it. r²SCAN at 500 eV (PAW, Γ point, dipole correction) then relaxed it for up to 12 steps, towards 0.12 eV/Å. Atoms tagged 0 stayed where the potentials put them, and those tagged 2 moved as one body. The undoped stacks' and crystalline oxides' values were calculated beforehand in the DFT code, with the same PAW files. A threshold shift is the vacuum step of a blank, which is the same stack with a layer of HfO₂, less this stack's.", "check_against_measurements": "This method missed its check: for six elements, differences between mean shifts were 0.32 V off, where 0.25 was allowed and predicting no change gives 0.44. That supports a large change's direction, and not its size. The other quantities are unchecked. No measured shift was compared for Na. No measured shift was compared for Sn.", "limits": "There is no silicon channel, gate metal or fixed charge, and the layer was put at the interface by hand. The potentials have no explicit long-range electrostatics. PET-MAD's energies favour large dipoles more than r²SCAN's do, so it probably exaggerates differences between layers. The slab's free faces can set its gap. The melt's height is fixed by an assumed volume for each oxide, which the added thickness mostly repeats.", "note": "This is one small glass. Its step scatters from glass to glass by 0.6 to 1.2 V, depending on the layer, so only the mean of many is a prediction. A state's shares are as the DFT code divides it among the atoms, and another division would give other shares.", "zero_of_the_shifts": "The blank only adds HfO₂ to HfO₂, which should shift nothing, yet its vacuum step lies 0.26 ± 0.05 V from that of the stack with no layer, for an unknown cause. So the zero of these shifts is unsure by about that much, and those from the blank were mostly more negative than the measured ones.", "threshold_shift_of_all_cells_V": {"mean": -1.238, "standard_error": 0.077, "cells": 121, "mean_from_the_stack_with_no_layer": -0.966}, "r2SCAN": {"vacuum_step_hafnia_less_silica_eV": -0.724, "slab_gap_eV": 3.432, "highest_filled_state_shares": {"Si": 0.04, "O": 0.94, "Hf": 0.0, "Na": 0.02, "Sn": 0.0}, "lowest_empty_state_shares": {"Si": 0.03, "O": 0.53, "Hf": 0.22, "Na": 0.03, "Sn": 0.19}, "threshold_shift_V": 0.103, "largest_force_left_eV_per_angstrom": 0.11, "dopants": {"Na": {"effective_coordination_number": 3.5, "oxygen_bond_angstrom": 2.325, "share_of_its_oxygens_on_Si": 0.8, "share_of_its_oxygens_on_Hf": 0.2}, "Sn": {"effective_coordination_number": 4.64, "oxygen_bond_angstrom": 2.006, "share_of_its_oxygens_on_Si": 0.33, "share_of_its_oxygens_on_Hf": 0.67}}, "Si_O_Si_bridges": 42, "oxygens_on_one_Si": 12, "O_O_bonds": 0}, "structure_from_the_learned_potentials": {"cell_angstrom": [10.5, 10.5, 29.0], "elements": "Si O O Si Si O O O O Si O O O Si O Si O Si O O O O Si O Si Si Si Si O O Si O O O Si Si Si Si O O O O Si O O O Si O O O O O O O O Si O O O O O O O O O Si O Si O Si O Si O O O Hf O O Hf O Hf Hf Hf O O Hf Hf O Hf O O O Hf O Hf O O O O O Hf Hf O O Hf O Hf O O O O O O Hf Hf O O Hf O O O O O Hf O Hf O O O Hf O Hf O O O Hf Hf O O Hf O O O O Na O Na Na O O Sn Na O O Sn O Na Na O", "tags": "011110101110101011011100011100110011010010000101001111111101111000100001212211212121211222211211112122212211112111122122121122222212211212112121111111111111111", "positions_angstrom": [[6.169, 8.598, 8.799], [9.524, 0.287, 12.488], [9.836, 3.059, 10.132], [8.77, 10.24, 11.244], [7.044, 6.423, 15.912], [3.147, 6.063, 7.04], [4.969, 6.273, 12.092], [7.966, 6.501, 6.296], [5.461, 8.369, 10.215], [8.006, 4.379, 13.81], [9.068, 6.342, 19.537], [3.481, 0.656, 8.459], [8.545, 2.895, 14.093], [1.668, 5.991, 7.73], [5.591, 10.107, 16.101], [1.436, 3.488, 6.43], [1.818, 0.053, 13.439], [2.207, 1.537, 13.694], [7.749, 8.847, 8.99], [2.062, 2.532, 12.341], [5.148, 0.599, 10.539], [2.672, 7.488, 11.623], [9.06, 3.06, 6.776], [9.16, 4.525, 7.421], [2.323, 1.757, 8.647], [9.511, 6.652, 12.244], [5.098, 4.74, 12.68], [1.815, 6.334, 10.81], [2.502, 4.258, 5.417], [5.231, 5.897, 5.64], [8.763, 7.83, 9.787], [9.125, 5.196, 12.93], [0.892, 1.212, 9.169], [1.892, 6.64, 9.21], [5.63, 9.672, 11.23], [1.3, 1.85, 16.454], [6.396, 6.218, 6.784], [4.042, 7.539, 12.559], [6.425, 4.864, 7.721], [9.197, 1.808, 7.81], [7.809, 5.097, 15.27], [5.918, 7.503, 7.639], [6.14, 3.351, 7.144], [2.119, 2.193, 7.095], [5.834, 2.175, 8.213], [2.927, 2.784, 9.756], [3.899, 4.96, 6.067], [4.749, 9.031, 12.462], [10.445, 3.09, 5.836], [4.702, 3.563, 6.395], [3.7, 7.287, 14.132], [4.496, 3.614, 11.679], [0.274, 6.372, 11.229], [9.892, 7.758, 13.287], [6.662, 4.428, 12.901], [2.936, 3.387, 11.267], [2.354, 4.886, 11.185], [8.771, 0.695, 9.954], [7.493, 2.953, 6.261], [4.237, 4.721, 14.046], [8.315, 6.852, 11.046], [9.656, 8.922, 10.586], [1.481, 3.116, 17.476], [9.209, 6.753, 8.627], [0.376, 6.528, 6.809], [5.028, 0.92, 8.878], [7.195, 9.817, 11.666], [9.854, 1.72, 9.292], [5.696, 10.062, 8.378], [9.309, 6.097, 7.179], [1.32, 4.409, 7.79], [3.961, 5.958, 15.07], [7.439, 10.255, 21.765], [0.396, 0.961, 17.578], [2.186, 2.52, 23.53], [5.69, 3.891, 22.055], [9.391, 3.67, 19.756], [8.92, 0.226, 15.954], [3.941, 6.475, 23.158], [2.119, 8.864, 19.922], [2.189, 3.89, 22.057], [5.74, 10.166, 18.172], [9.189, 9.142, 22.058], [5.674, 8.871, 19.887], [5.692, 5.33, 23.581], [7.407, 2.201, 19.492], [0.333, 7.42, 19.407], [7.438, 7.73, 21.574], [0.441, 6.476, 23.158], [0.436, 7.728, 21.573], [9.189, 7.771, 23.531], [4.454, 1.266, 17.791], [2.1, 10.04, 18.187], [5.691, 0.08, 23.58], [2.324, 5.062, 17.908], [6.194, 2.469, 15.574], [3.86, 9.074, 18.044], [3.732, 1.854, 14.166], [2.186, 7.77, 23.533], [7.345, 6.163, 17.564], [2.188, 9.14, 22.059], [7.441, 6.476, 23.157], [3.934, 7.728, 21.574], [7.404, 1.01, 17.83], [0.44, 1.227, 23.155], [0.439, 10.254, 21.767], [0.535, 2.312, 19.37], [7.75, 7.688, 15.377], [2.222, 1.071, 19.485], [0.298, 5.798, 17.724], [0.436, 2.478, 21.571], [5.741, 1.085, 19.8], [7.228, 3.702, 18.141], [9.03, 4.77, 18.063], [7.458, 7.589, 19.476], [9.189, 0.08, 23.581], [3.933, 2.478, 21.572], [5.612, 4.97, 18.373], [0.441, 5.006, 21.768], [2.19, 0.079, 23.582], [2.135, 3.637, 19.888], [5.687, 2.521, 23.526], [4.032, 6.262, 18.032], [3.903, 7.598, 19.486], [2.192, 5.328, 23.583], [3.94, 1.227, 23.156], [9.187, 2.521, 23.527], [3.94, 5.005, 21.768], [5.687, 7.771, 23.529], [9.19, 3.892, 22.055], [5.804, 6.374, 19.769], [7.44, 1.228, 23.154], [3.939, 10.254, 21.768], [9.272, 1.113, 19.526], [2.686, 5.611, 15.973], [5.689, 9.142, 22.057], [3.974, 2.343, 19.44], [7.435, 2.48, 21.571], [5.603, 3.649, 19.979], [9.117, 10.214, 18.003], [9.191, 5.33, 23.581], [2.089, 6.4, 19.501], [7.44, 5.007, 21.765], [0.401, 8.858, 17.882], [7.111, 9.515, 14.486], [9.421, 3.185, 16.879], [10.08, 2.507, 12.362], [10.017, 6.89, 15.343], [1.129, 2.192, 14.877], [4.009, 3.784, 17.985], [8.082, 2.049, 15.914], [10.303, 9.943, 14.319], [5.424, 6.131, 15.854], [9.203, 8.876, 19.891], [4.611, 1.268, 15.783], [7.47, 8.955, 17.989], [8.431, 4.676, 10.028], [0.979, 9.232, 11.966], [2.495, 0.701, 16.428]]}, "structure_after_r2SCAN": {"cell_angstrom": [10.5, 10.5, 29.0], "elements": "Si O O Si Si O O O O Si O O O Si O Si O Si O O O O Si O Si Si Si Si O O Si O O O Si Si Si Si O O O O Si O O O Si O O O O O O O O Si O O O O O O O O O Si O Si O Si O Si O O O Hf O O Hf O Hf Hf Hf O O Hf Hf O Hf O O O Hf O Hf O O O O O Hf Hf O O Hf O Hf O O O O O O Hf Hf O O Hf O O O O O Hf O Hf O O O Hf O Hf O O O Hf Hf O O Hf O O O O Na O Na Na O O Sn Na O O Sn O Na Na O", "tags": "011110101110101011011100011100110011010010000101001111111101111000100001212211212121211222211211112122212211112111122122121122222212211212112121111111111111111", "positions_angstrom": [[6.169, 8.598, 8.799], [9.549, 0.32, 12.47], [9.858, 3.061, 10.128], [8.797, 10.262, 11.229], [7.111, 6.559, 15.76], [3.147, 6.063, 7.04], [5.022, 6.345, 12.033], [7.966, 6.501, 6.296], [5.477, 8.39, 10.222], [8.076, 4.484, 13.735], [9.158, 6.589, 19.396], [3.481, 0.656, 8.459], [8.66, 3.018, 14.003], [1.668, 5.991, 7.73], [5.713, 10.313, 15.962], [1.436, 3.488, 6.43], [1.882, 0.138, 13.388], [2.296, 1.623, 13.6], [7.749, 8.847, 8.99], [2.125, 2.568, 12.232], [5.165, 0.626, 10.532], [2.715, 7.546, 11.583], [9.06, 3.06, 6.776], [9.16, 4.525, 7.421], [2.323, 1.757, 8.647], [9.581, 6.768, 12.23], [5.177, 4.81, 12.603], [1.853, 6.379, 10.805], [2.502, 4.258, 5.417], [5.231, 5.897, 5.64], [8.79, 7.863, 9.768], [9.206, 5.327, 12.918], [0.892, 1.212, 9.169], [1.892, 6.64, 9.21], [5.662, 9.706, 11.217], [1.413, 2.076, 16.33], [6.396, 6.218, 6.784], [4.088, 7.602, 12.507], [6.425, 4.864, 7.721], [9.197, 1.808, 7.81], [7.848, 5.19, 15.194], [5.918, 7.503, 7.639], [6.14, 3.351, 7.144], [2.119, 2.193, 7.095], [5.834, 2.175, 8.213], [2.961, 2.831, 9.694], [3.899, 4.96, 6.067], [4.765, 9.101, 12.44], [10.445, 3.09, 5.836], [4.702, 3.563, 6.395], [3.752, 7.354, 14.074], [4.568, 3.691, 11.595], [0.315, 6.429, 11.209], [10.022, 7.888, 13.231], [6.753, 4.519, 12.791], [3.005, 3.448, 11.197], [2.402, 4.937, 11.177], [8.757, 0.714, 9.943], [7.493, 2.953, 6.261], [4.342, 4.788, 13.985], [8.356, 6.934, 11.059], [9.696, 8.971, 10.534], [1.578, 3.349, 17.336], [9.209, 6.753, 8.627], [0.376, 6.528, 6.809], [5.028, 0.92, 8.878], [7.227, 9.836, 11.65], [9.854, 1.72, 9.292], [5.696, 10.062, 8.378], [9.309, 6.097, 7.179], [1.32, 4.409, 7.79], [4.035, 6.029, 14.993], [7.549, 10.534, 21.611], [0.514, 1.181, 17.446], [2.295, 2.798, 23.377], [5.799, 4.17, 21.901], [9.5, 3.932, 19.614], [9.029, 0.408, 15.845], [4.051, 6.754, 23.004], [2.219, 9.137, 19.772], [2.299, 4.168, 21.904], [5.859, 10.404, 18.028], [9.298, 9.42, 21.904], [5.784, 9.129, 19.738], [5.801, 5.608, 23.428], [7.508, 2.461, 19.352], [0.423, 7.661, 19.266], [7.547, 8.008, 21.42], [0.551, 6.755, 23.004], [0.546, 8.007, 21.42], [9.298, 8.05, 23.377], [4.637, 1.55, 17.637], [2.2, 10.278, 18.049], [5.8, 0.358, 23.427], [2.403, 5.282, 17.848], [6.318, 2.642, 15.395], [3.971, 9.345, 17.91], [3.84, 1.939, 13.994], [2.296, 8.048, 23.379], [7.459, 6.412, 17.406], [2.298, 9.419, 21.905], [7.55, 6.755, 23.003], [4.043, 8.007, 21.421], [7.525, 1.261, 17.697], [0.549, 1.506, 23.002], [0.549, 10.533, 21.614], [0.63, 2.56, 19.224], [7.765, 7.792, 15.1], [2.338, 1.337, 19.325], [0.389, 6.046, 17.594], [0.545, 2.757, 21.418], [5.857, 1.331, 19.674], [7.324, 3.957, 17.997], [9.126, 5.008, 17.924], [7.554, 7.836, 19.334], [9.299, 0.358, 23.427], [4.042, 2.757, 21.418], [5.7, 5.231, 18.207], [0.55, 5.284, 21.614], [2.299, 0.357, 23.428], [2.23, 3.915, 19.725], [5.796, 2.8, 23.373], [4.088, 6.512, 17.914], [4.003, 7.863, 19.341], [2.302, 5.607, 23.429], [4.049, 1.506, 23.002], [9.296, 2.8, 23.373], [4.049, 5.283, 21.614], [5.796, 8.049, 23.375], [9.299, 4.171, 21.902], [5.904, 6.632, 19.604], [7.55, 1.506, 23.0], [4.048, 10.533, 21.614], [9.382, 1.368, 19.389], [2.756, 5.704, 15.878], [5.798, 9.421, 21.903], [4.094, 2.588, 19.29], [7.544, 2.759, 21.417], [5.709, 3.913, 19.823], [9.242, 10.44, 17.886], [9.3, 5.608, 23.427], [2.176, 6.67, 19.4], [7.55, 5.286, 21.612], [0.509, 9.087, 17.724], [7.316, 9.756, 14.394], [9.533, 3.382, 16.791], [10.169, 2.521, 12.335], [10.165, 7.026, 15.282], [1.232, 2.354, 14.744], [4.109, 4.029, 17.847], [8.19, 2.233, 15.835], [10.424, 10.024, 14.284], [5.49, 6.212, 15.798], [9.315, 9.135, 19.735], [4.736, 1.473, 15.636], [7.583, 9.194, 17.84], [8.54, 4.734, 10.102], [1.052, 9.329, 11.886], [2.64, 0.964, 16.321]]}, "run_times": ["melt and quench of 2 cells with the learned potential PET-MAD, 64 runs (159 atoms): 3,221 to 5,228 s each on 4 vCPUs (AMD EPYC, Intel Xeon).", "r²SCAN relaxation, 124 runs (159 atoms): 97 to 925 s each on 16 vCPUs (AMD EPYC, Intel Xeon).", "HSE06 single point, 4 runs (159 atoms): 355 to 766 s each on 16 vCPUs (AMD EPYC, Intel Xeon)."]}